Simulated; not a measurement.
{"formula": "Ti3Si", "space_group": "Cmcm", "property": "magnetic moments under pressure", "method": {"name": "r²SCAN, from cells of slightly less and more volume with the shape and atoms relaxed, at 0 K", "program": "dft", "known_error": "In our tests of r²SCAN on three strongly magnetic metals, the net moment's fall with pressure was within 12% of the measured one in two of them, but three times too small in YFe₂, and in 29 crystals whose d ln m/d ln V was 1 or more, another meta-GGA found no magnetic order in half, and typically differed by a factor of two in the rest."}, "caution": "The crystal's structure or ground state is in some doubt; see the notes after the results.", "structure": {"cell": {"a": 5.926, "b": 9.376, "c": 4.479}, "sites": [["Ti", "4c", 0, 0.1457, 0.25], ["Ti", "8g", 0.2297, 0.4032, 0.25], ["Si", "4c", 0, 0.6689, 0.25]], "relaxed_in": "r²SCAN", "starting_structure": "a calculated one from the Open Quantum Materials Database"}, "values": {"log_moment_slope_with_log_volume": 2.82, "hydrostatic_bulk_modulus_GPa": 137}, "ground_state": {"method": "r²SCAN", "program": "dft", "energy_above_hull_meV_per_atom": 47, "magnetic_order": "antiferromagnetic"}, "notes_on_the_results": {"notes": ["With 2% less and more volume (steps of 0.02 in ln V), and the shape and atoms relaxed, in the same magnetic order, the pressure changes by +2.85 and −2.63 GPa, which is a bulk modulus of 137 GPa. Each 1% of volume changes a by 0.41%, b by 0.32% and c by 0.27%.", "The integral of the spin density's size, which is 0.34 μB per atom, changes by −5.75% when squeezed and by +5.55% when stretched, so d ln m/d ln V is 2.82.", "The remaining notes are on the crystal's structure and ground state.", "Another structure of this formula, one from the Materials Project in space group P4_2/n, lies 39 meV per atom below the crystal.", "Only some starts reach its moments, and DFT often gives such a metal moments that the real one lacks, so this one's may not be real."]}, "run_times": {"this_property": ["r²SCAN relaxation in a fixed cell, 6 runs (16 atoms, 378 k-points, spin-polarised): from 20 s (1 step) to 58 s (5 steps) on 16 vCPUs (AMD EPYC), summing to 3.7 min."]}}